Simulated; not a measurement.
{"formula": "CuGe13Si17P", "space_group": "Pm", "property": "band gap", "method": {"name": "HSE06, without phonons or spin–orbit coupling", "program": "dft", "known_error": "In our tests HSE06 closed several narrow gaps, of up to 0.3 eV, and an optical one of 0.75 eV. A zero can also be false where the real crystal has a lower symmetry."}, "values": {"band_gap_eV": 0.0}, "structure": {"cell": {"a": 5.504, "b": 3.889, "c": 31.248, "beta": 91}, "sites": [["Cu", "1a", 0.007, 0, 0.0023], ["Ge", "1a", -0.0211, 0, 0.2462], ["Ge", "1a", 0.7267, 0, 0.3099], ["Ge", "1a", 0.7515, 0, 0.5604], ["Ge", "1a", 0.7763, 0, 0.8127], ["Ge", "1a", 0.7245, 0, 0.1813], ["Ge", "1a", 0.9926, 0, 0.4954], ["Ge", "1a", 1.0182, 0, 0.7476], ["Ge", "1b", 0.2806, 0.5, 0.7482], ["Ge", "1b", 0.2559, 0.5, 0.4955], ["Ge", "1b", 0.4614, 0.5, 0.1827], ["Ge", "1b", 0.4711, 0.5, 0.057], ["Ge", "1b", 0.5226, 0.5, 0.6832], ["Ge", "1b", 0.5394, 0.5, 0.9373], ["Si", "1a", -0.0105, 0, 0.372], ["Si", "1a", 0.0159, 0, 0.6224], ["Si", "1a", 0.038, 0, 0.8753], ["Si", "1a", 0.7396, 0, 0.4323], ["Si", "1a", 0.7742, 0, 0.6836], ["Si", "1a", 0.7992, 0, 0.9371], ["Si", "1a", 0.9668, 0, 0.1182], ["Si", "1b", 0.2119, 0.5, 0.1188], ["Si", "1b", 0.2324, 0.5, 0.991], ["Si", "1b", 0.2583, 0.5, 0.6212], ["Si", "1b", 0.2339, 0.5, 0.3712], ["Si", "1b", 0.2297, 0.5, 0.2469], ["Si", "1b", 0.2827, 0.5, 0.8733], ["Si", "1b", 0.474, 0.5, 0.3094], ["Si", "1b", 0.4997, 0.5, 0.5598], ["Si", "1b", 0.5245, 0.5, 0.8123], ["Si", "1b", 0.4958, 0.5, 0.432], ["P", "1a", 0.7386, 0, 0.057]], "relaxed_in": "r²SCAN", "starting_structure": "a calculated one from the Open Quantum Materials Database"}, "ground_state": {"method": "r²SCAN", "program": "dft", "energy_above_hull_meV_per_atom": 58, "band_gap_eV": 0.0, "magnetic_order": "none"}, "run_times": {"this_property": ["HSE06 single point with band energies (32 atoms, 24 k-points, bands at 6 k-points): 2.3 min on 32 vCPUs (Intel Xeon)."]}}